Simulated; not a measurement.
{"material": "amorphous Si₇₂H₂₈ at 2.260 g/cm³", "nominal_atomic_percent": {"H": 28.0, "Si": 72.0}, "how_its_cells_were_made": "Learned potentials (NEPs) cooled 6 melts of about 122 atoms (starting temperature 1700 to 2100 K) at 16 to 270 K/ps, at the stated density. Of several coolings of each, the amorphous one of lowest energy was annealed by the learned potential PET-MAD. The amorphous ones were 5 from NEP89 and 1 from the NEP fitted to PBEsol. VASP, in r²SCAN+rVV10 without spin, then relaxed each glass's atoms at 0 K. Springs hindered gas molecules from forming while it was hot. The density is an input. So fast a quench leaves far more dangling bonds than a real film has, and the composition may really crystallise or unmix.", "cell": "Number 1 of 6. One cell's values scatter about the glass's.", "atoms_in_the_cell": {"H": 34, "Si": 88}, "structure": {"method": "A learned potential's quench, last relaxed in r²SCAN+rVV10 by our DFT code.", "cubic_cell_side_angstrom": 12.256, "positions_angstrom": {"H": [[7.65, 11.07, 9.66], [4.72, 11.36, 11.24], [7.63, 4.89, 8.06], [7.15, 2.32, 2.44], [1.01, 10.57, 8.87], [8.36, 7.02, 8.13], [6.22, 3.5, 8.92], [0.58, 9.31, 10.01], [1.97, 9.56, 7.21], [2.8, 11.03, 9.95], [2.02, 8.84, 11.46], [5.17, 9.86, 9.26], [11.06, 10.37, 10.11], [10.87, 11.39, 5.97], [8.71, 1.55, 4.04], [6.91, 0.04, 2.4], [11.46, 0.58, 3.5], [12.1, 5.18, 0.18], [5.35, 7.59, 0.28], [7.48, 9.86, 2.12], [2.24, 3.31, 3.36], [6.16, 10.19, 11.32], [7.98, 8.61, 9.9], [9.63, 12.22, 8.44], [7.28, 5.02, 2.41], [9.49, 11.42, 5.05], [6.44, 6.5, 8.51], [7.44, 0.02, 4.51], [5.44, 9.07, 7.24], [1.11, 1.3, 3.13], [3.58, 10.95, 6.46], [3.26, 10.24, 0.41], [10.12, 10.76, 7.6], [4.22, 9.0, 11.27]], "Si": [[0.19, 9.56, 2.78], [4.89, 0.61, 8.47], [5.42, 4.65, 0.33], [3.07, 11.68, 3.31], [1.03, 11.82, 8.1], [3.39, 5.82, 12.07], [3.04, 5.17, 5.82], [1.13, 10.96, 4.43], [4.33, 1.36, 2.64], [11.25, 0.31, 2.04], [8.9, 4.2, 11.03], [10.62, 8.07, 5.74], [10.64, 5.22, 2.24], [7.36, 6.5, 2.61], [4.25, 6.94, 6.66], [9.38, 2.54, 6.95], [10.1, 4.41, 4.32], [11.41, 2.05, 0.56], [8.88, 7.88, 12.19], [5.0, 10.47, 4.26], [1.29, 2.66, 0.06], [6.84, 9.57, 7.11], [3.84, 5.57, 9.85], [11.62, 2.03, 6.93], [2.97, 1.73, 5.76], [1.42, 2.35, 4.13], [5.74, 12.17, 1.45], [4.86, 2.6, 11.41], [0.05, 1.43, 9.1], [10.55, 7.29, 10.69], [3.68, 7.28, 3.11], [5.05, 1.87, 4.75], [8.92, 10.34, 0.15], [5.51, 7.73, 1.75], [6.7, 11.83, 7.51], [11.85, 8.51, 9.25], [7.24, 11.18, 11.09], [0.23, 10.97, 0.92], [8.32, 8.46, 8.45], [8.12, 1.84, 1.42], [9.5, 7.23, 2.06], [7.54, 6.99, 4.82], [10.36, 8.85, 3.52], [6.17, 12.23, 5.3], [1.86, 9.19, 5.76], [2.55, 11.39, 1.04], [5.64, 2.76, 7.75], [3.5, 3.34, 9.56], [9.44, 6.09, 5.77], [9.72, 3.57, 0.86], [0.49, 7.36, 5.97], [3.05, 1.15, 12.16], [10.68, 1.06, 10.83], [3.93, 8.55, 5.04], [1.55, 7.73, 2.26], [5.91, 6.61, 9.89], [10.88, 11.05, 11.41], [3.11, 12.19, 7.14], [9.04, 11.91, 1.96], [0.91, 6.93, 8.19], [5.99, 9.94, 2.18], [3.15, 7.39, 8.64], [0.2, 6.25, 11.46], [4.28, 3.68, 2.17], [4.35, 5.18, 3.93], [12.15, 12.1, 6.09], [6.79, 1.16, 11.76], [10.31, 9.31, 7.71], [2.24, 4.38, 1.24], [0.72, 5.58, 2.59], [3.46, 3.42, 7.25], [9.06, 4.78, 7.65], [7.33, 5.9, 11.6], [12.04, 3.53, 5.25], [1.3, 3.09, 10.07], [8.91, 10.63, 3.93], [1.92, 7.59, 12.25], [10.29, 5.28, 9.54], [4.66, 8.63, 9.91], [7.21, 9.29, 4.83], [5.89, 5.67, 5.61], [0.98, 5.43, 4.9], [3.76, 12.09, 10.38], [6.48, 3.4, 5.67], [0.33, 5.08, 9.46], [8.52, 1.95, 10.34], [8.47, 0.89, 8.26], [8.56, 2.8, 4.83]]}}, "density": {"method": "It's an input.", "g_per_cm3": 2.26}, "pressure": {"method": "The static pressure at that density, in r²SCAN+rVV10 by our DFT code.", "known_error": "It was within 1.5 GPa of VASP's in 19 films. It depends on the quench, and isn't a prediction of a deposited film's stress.", "gpa": 5.4}, "thermal_conductivity": {"method": "Calculated by the harmonic theory of Allen and Feldman, in r²SCAN+rVV10 without spin, by our plane-wave PAW DFT code. That relaxed the cell's atoms again at its volume, to 0.003 eV/Å, and found its force constants by perturbation theory, at 500 eV and the k-point (¼, ¼, ¼). They were interpolated to 4×4×4 wavevectors. The long-ranged forces of the Born charges are left out in this cell, where the filled and empty levels at that k-point, which may be a defect's, lie within 0.5 eV, and the levels there are smeared by 0.05 eV. A mode's diffusivity sums its couplings to the others by the heat flux, and we gave that sum's delta function a Gaussian's standard deviation of 1.2 meV, which is four spacings of the lower half of the modes. The modes have Bose–Einstein statistics, and the structure is frozen at every temperature. Anharmonicity, the long free paths of sound waves, any electrons' heat and a film's interfaces are left out.", "known_error": "It failed its check, and can read far too low. For 17 films of silicon nitride, silicon and carbon at room temperature, it gave a median 0.7 of the measured value, and 0.4 to 1.0 for eight in ten. It told them apart no better than one constant does. Hydrogenated silicon came out at a third of the measured value, and a bulk diamond-like carbon at under a tenth. Three carbon films read 0.8 to 1.5 at room temperature, and 0.4 to 0.9 at 100 K.", "at_300_k_w_per_m_k": 0.603, "along_x_y_and_z_at_300_k_w_per_m_k": [0.624, 0.617, 0.567], "by_temperature_w_per_m_k": {"100 K": 0.365, "150 K": 0.47, "200 K": 0.535, "250 K": 0.576, "300 K": 0.603, "400 K": 0.634, "500 K": 0.65, "600 K": 0.659}}, "run_times": ["r²SCAN+rVV10 relaxation, perturbation theory and Allen–Feldman sums in our DFT code (122 atoms): 1,725 s on 16 vCPUs (AMD EPYC)."]}